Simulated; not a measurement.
{"formula": "Ce2Fe12P7", "space_group": "P-6", "property": "relaxed structure and formation energy", "method": {"name": "r²SCAN", "program": "dft", "known_error": "On magnetic metals in our tests, it missed measured formation enthalpies by 0.08 eV per atom and volumes by 2% on average. Its competing phases and elements may have used any of our builds. Put on one zero, their energies agreed within 0.13 meV per atom in nine of ten, but about one magnetic run in fifty ended in another state."}, "notes": ["A learned potential took the relaxation's first steps, and DFT finished it. No distortion of lower symmetry was looked for, except any that an order of spins or orbitals brings, so the crystal may be unstable against one.", "The hull is built from a list of measured and predicted phases of these elements, in the same method. Most of those were relaxed by a learned potential and then loosely by DFT, which in a few left the potential's cell as it was.", "In our tests the cohesive energies of 22 transition metals missed by 0.4 eV per atom on average, and a compound carries its elements' errors in proportion.", "The states at the Fermi level are averaged over about 0.1 eV.", "A label such as Ce1 counts that element's sites, in the structure's order.", "Our list of phases has no other structure of this formula, so none was compared.", "r²SCAN leaves the 4f electron of trivalent Ce at the Fermi level, which can make an insulator a metal. A partly filled 4f shell has several states in r²SCAN, and a calculation can end in one that is up to 0.1 eV per atom above the lowest. r²SCAN puts the magnetic metals Cr, Fe and Co too low in energy beside many of their compounds, so one that has been made can seem unstable, most of all where that element is among its competing phases. In our tests, the formation energies of CoSb, Co₂P, Zr₂Co, HfCo₂, FeGe, FeSi and Cr₃Si lay about 0.1 to 0.2 eV per atom above measured ones, but those of Pt's alloys with Cr or Fe (CrPt₃, FePt, FePt₃ and Fe₃Pt) lay about as far below.", "r²SCAN can give a metal moments that are too large, or that the real one lacks, and can choose the wrong order.", "The moment on Ce is the spin alone, without the orbital moment, which opposes the spin and is usually larger."], "caution": "Some of these results are doubtful; see the notes after them.", "structure": {"cell": {"a": 8.994, "c": 3.74}, "sites": [["Ce", "1a", 0, 0, 0], ["Ce", "1d", "1/3", "2/3", 0.5], ["Fe", "3j", 0.0888, 0.3937, 0], ["Fe", "3j", 0.3893, 0.2084, 0], ["Fe", "3k", 0.0471, 0.7649, 0.5], ["Fe", "3k", 0.5517, 0.1209, 0.5], ["P", "1e", "2/3", "1/3", 0], ["P", "3j", 0.0781, 0.6425, 0], ["P", "3k", 0.2647, 0.0399, 0.5]], "relaxed_in": "r²SCAN", "before_relaxation": {"source": "a calculated one from the Materials Project", "space_group": "P-6", "cell": {"a": 8.987, "c": 3.736}, "sites": [["Ce", "1a", 0, 0, 0], ["Ce", "1d", "1/3", "2/3", 0.5], ["Fe", "3j", 0.0887, 0.3939, 0], ["Fe", "3j", 0.3894, 0.2084, 0], ["Fe", "3k", 0.0468, 0.765, 0.5], ["Fe", "3k", 0.5516, 0.1208, 0.5], ["P", "1e", "2/3", "1/3", 0], ["P", "3j", 0.0782, 0.6428, 0], ["P", "3k", 0.2647, 0.0397, 0.5]]}}, "values": {"formation_energy_eV_per_atom": -0.539, "energy_above_hull_meV_per_atom": 38, "cohesive_energy_eV_per_atom": 4.71, "band_gap_eV": 0.0, "states_at_fermi_level_per_eV_per_atom": 0.25, "unenhanced_sommerfeld_coefficient_mJ_per_K2_per_mol_of_atoms": 0.59, "density_g_per_cm3": 7.4, "volume_Å3_per_atom": 12.48, "magnetic_order": "ferrimagnetic", "kind_of_order_is_decided_in_this_method": false, "net_moment_μB_per_formula_unit": 0.31, "dimensions_of_bonding": 3, "is_polar": false, "nearest_neighbours_Å": {"Fe–P": 2.16, "Ce–P": 2.88}, "neighbours": {"Ce1": "6 P at 2.91 Å, 12 Fe (6 at 3.01, 3 at 3.03 and 3 at 3.22 Å) and 2 Ce at 3.74 Å [CeP₆ trigonal prism; 3 more P at 3.62 Å]", "Ce2": "6 P at 2.88 Å, 9 Fe (6 at 2.99 and 3 at 3.11 Å) and 2 Ce at 3.74 Å [CeP₆ trigonal prism; 3 more P at 3.70 Å]", "Fe1": "4 P (1 at 2.25, 1 at 2.29 and 2 at 2.32 Å), 5 Fe (1 at 2.39, 2 at 2.75 and 2 at 2.79 Å) and 3 Ce (2 at 2.99 and 1 at 3.22 Å) [FeP₄ tetrahedron, angles 105 to 114°]", "Fe2": "4 P (1 at 2.16, 1 at 2.20 and 2 at 2.31 Å), 7 Fe at 2.39 to 2.72 Å and 1 Ce at 3.03 Å [FeP₄ tetrahedron, angles 100 to 113°]", "Fe3": "4 P (3 at 2.26 and 1 at 2.32 Å), 5 Fe (3 at 2.60 and 2 at 2.75 Å) and 3 Ce (2 at 3.01 and 1 at 3.11 Å) [FeP₄ tetrahedron, angles 106 to 114°]", "Fe4": "5 P (1 at 2.30, 2 at 2.50 and 2 at 2.63 Å) and 9 Fe at 2.60 to 2.87 Å", "P1": "9 Fe (3 at 2.16 and 6 at 2.50 Å)", "P2": "7 Fe (5 at 2.20 to 2.29 and 2 at 2.63 Å) and 2 Ce at 2.88 Å", "P3": "7 Fe at 2.26 to 2.32 Å and 2 Ce at 2.91 Å"}, "lowest_mixture_of_other_formulas": [{"formula": "Fe3P", "space_group": "I-4", "share_of_atoms": 0.667, "formation_energy_eV_per_atom": -0.264, "structure_is_from": "the Materials Project"}, {"formula": "CeP", "space_group": "Fm-3m", "share_of_atoms": 0.191, "formation_energy_eV_per_atom": -1.767, "structure_is_from": "the Materials Project"}, {"formula": "FeP", "space_group": "Pnma", "share_of_atoms": 0.143, "formation_energy_eV_per_atom": -0.45, "structure_is_from": "the Materials Project"}], "energy_above_that_mixture_meV_per_atom": 38}, "notes_on_the_results": {"notes": ["Through its 6 P, each Ce shares faces with 2 Ce, edges with 12 Fe, and corners with 18 Fe. Through their 4 P, Fe1 and Fe3 each share edges with 3 Ce and 5 Fe, and corners with 2 Ce and 14 Fe (Fe–P–Fe 107 to 146°). Through its 4 P, Fe2 shares edges with 1 Ce and 7 Fe, and corners with 4 Ce and 12 Fe (Fe–P–Fe 108 to 146°). Through its 5 P, Fe4 shares edges with 1 Ce and 11 Fe, and corners with 4 Ce and 12 Fe (Fe–P–Fe 110 to 141°).", "The formation energy is relative to fcc Ce, ferromagnetic bcc Fe and black P (measured enthalpies usually start from red P or else from white P, which lies higher).", "The relaxed crystal is itself among the listed phases, one from the Materials Project, and the Materials Project or the COD lists a sample in its space group.", "The magnetic order is undecided, since the lowest states are too close to rank with confidence."]}, "run_times": {"relaxation_and_ground_state": ["The learned potential PET-OMat, first guess at the structure, which DFT may not use (21 atoms): 11 s on 4 vCPUs (AMD EPYC).", "r²SCAN single point, 41 runs: from 30 s (21 atoms, 275 k-points, light settings) to 11 min (21 atoms, 275 k-points, spin-polarised, light settings) on 16 vCPUs, summing to 2.9 h.", "r²SCAN single point, 47 runs (spin-polarised, light settings): from 4.5 min to 11 min (both of those: 21 atoms, 275 k-points) on 32 vCPUs (AMD EPYC), summing to 5.6 h.", "r²SCAN relaxation (21 atoms, 250 k-points, spin-polarised, 9 steps): 10 min on 16 vCPUs (AMD EPYC).", "r²SCAN single point, with its SCF unconverged, 20 runs (21 atoms, 275 k-points, spin-polarised, light settings): 8.6 to 16 min each on 16 vCPUs (AMD EPYC), summing to 3.7 h.", "r²SCAN single point, 6 runs (spin-polarised): from 21 s (21 atoms, 396 k-points, light settings) to 10 min (42 atoms, 150 k-points, light settings) on 16 vCPUs (AMD EPYC), summing to 19 min.", "r²SCAN relaxation, 7 runs (spin-polarised): from 31 s (21 atoms, 160 k-points, 2 steps) to 5.0 min (21 atoms, 250 k-points, 8 steps) on 16 vCPUs (AMD EPYC), summing to 17 min.", "r²SCAN single point with band energies (21 atoms, 468 k-points, bands at 132 k-points, spin-polarised): 89 s on 16 vCPUs (AMD EPYC).", "Together these used 297 vCPU-hours."]}}